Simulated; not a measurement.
{"formula": "SrCuO2", "space_group": "Cmcm", "property": "electric field gradients and quadrupole couplings", "method": {"name": "r²SCAN", "program": "dft", "known_error": "In our tests on 74 crystals, none a known magnet or with a U, 83 quadrupole couplings lay typically 10% from the measured ones, but small ones can be far off, and in four salts with nearly degenerate d orbitals Fe's Mössbauer splittings were mostly 1.6 to 3 times too large."}, "notes": ["The gradients are for atoms at rest. Vzz is the tensor's principal value of largest size. A coupling is the size of eQVzz/h, for the isotope's tabulated quadrupole moment Q (Stone, IAEA, INDC(NDS)-0833, 2021). A site's number counts its element's sites in the structure's order.", "The gradients are those of the magnetic state, whose order, uneven filling of the orbitals or slight distortion can give a site a gradient or an asymmetry that the structure's symmetry forbids. Where it makes a site's atoms differ, the largest is given. An NQR line leaves out the hyperfine field of that order, which would split it.", "The remaining notes are on the crystal's structure and ground state.", "r²SCAN can choose the wrong magnetic order, or give one to a crystal that really has none."], "caution": "Some of these results are doubtful; see the notes after them.", "values": {"sites": {"Sr": {"Vzz_1e21_V_per_m2": 2.58, "asymmetry": 0.06, "isotope": "87Sr", "quadrupole_coupling_size_MHz": 19.0, "highest_NQR_line_MHz": 3.17}, "Cu": {"Vzz_1e21_V_per_m2": 2.36, "asymmetry": 0.76, "Vzz_axis": "along c (towards a neighbouring O)", "isotope": "63Cu", "quadrupole_coupling_size_MHz": 12.6, "highest_NQR_line_MHz": 6.86}, "O1": {"Vzz_1e21_V_per_m2": 5.93, "asymmetry": 0.36, "isotope": "17O", "quadrupole_coupling_size_MHz": 3.67, "highest_NQR_line_MHz": 1.07}, "O2": {"Vzz_1e21_V_per_m2": 7.83, "asymmetry": 0.88, "isotope": "17O", "quadrupole_coupling_size_MHz": 4.85, "highest_NQR_line_MHz": 1.31}}}, "structure": {"cell": {"a": 3.591, "b": 16.222, "c": 3.913}, "sites": [["Sr", "4c", 0, 0.168, 0.25], ["Cu", "4c", 0, 0.4384, 0.25], ["O", "4c", 0, 0.321, 0.25], ["O", "4c", 0, 0.5553, 0.25]], "relaxed_in": "r²SCAN", "starting_structure": "a calculated one from the Materials Project"}, "ground_state": {"method": "r²SCAN", "program": "dft", "energy_above_hull_meV_per_atom": 0, "magnetic_order": "antiferromagnetic"}, "notes_on_the_results": {"notes": ["By Löwdin's projections, Cu's d orbitals hold 9.34 electrons, and dxy + dx²−y² − (dxz + dyz)/2 − dz² is +0.20, with z along the axis of Vzz. These counts move charge from anions to cations, so they compare only between sites with like neighbours, and to about 0.03 electron. A positive imbalance makes Vzz more positive, but uneven p orbitals, which aren't counted, often outweigh it.", "Where the asymmetry is near 1, Vzz's sign and axis say little.", "The remaining notes are on the crystal's structure and ground state.", "Without a U, the gap in r²SCAN of a compound with moments on an open d shell can be several times too narrow."]}, "run_times": {"this_property": ["r²SCAN single point with electric field gradients (16 atoms, 196 k-points, spin-polarised): 28 s on 16 vCPUs (Intel Xeon).", "r²SCAN single point (16 atoms, 196 k-points, spin-polarised): 18 s on 16 vCPUs (AMD EPYC).", "Together these used 12 vCPU-minutes."]}}